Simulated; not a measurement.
{"material": "amorphous SiO₂/largely crystalline HfO₂ with an oxide layer of Al", "family": "dipole layers between amorphous silica and largely crystalline hafnia", "design": {"dopant": "Al", "codopant": null, "share": 50}, "added_cations_1e14_per_cm2": {"Al": 7.26}, "method": "Learned potentials made this structure. NEP89 quenched the two films, and PET-MAD relaxed them, and then, with every mass set to 25 u, melted the middle of the stack at 5000 K, held it at 3200 K for 4.5 ps, cooled it to 1400 K in 9 ps and then to 100 K, and relaxed it. r²SCAN at 500 eV (PAW, Γ point, dipole correction) then relaxed it for up to 12 steps, towards 0.12 eV/Å. Atoms tagged 0 stayed where the potentials put them, and those tagged 2 moved as one body. The undoped stacks' and crystalline oxides' values were calculated beforehand in the DFT code, with the same PAW files. A threshold shift is the vacuum step of a blank, which is the same stack with a layer of HfO₂, less this stack's.", "check_against_measurements": "This method missed its check: for six elements, differences between mean shifts were 0.32 V off, where 0.25 was allowed and predicting no change gives 0.44. That supports a large change's direction, and not its size. The other quantities are unchecked. Measured with Al alone, in other stacks: +40 mV for each 10¹⁴/cm² (Suarez-Segovia et al., IEEE Electron Device Letters), and +0.12 V for 0.56 nm of its oxide (Zheng et al., IEEE Transactions on Electron Devices, 2022).", "limits": "There is no silicon channel, gate metal or fixed charge, and the layer was put at the interface by hand. The potentials have no explicit long-range electrostatics. PET-MAD's energies favour large dipoles more than r²SCAN's do, so it probably exaggerates differences between layers. The slab's free faces can set its gap. The melt's height is fixed by an assumed volume for each oxide, which the added thickness mostly repeats.", "note": "This is one small glass. Its step scatters from glass to glass by 0.6 to 1.2 V, depending on the layer, so only the mean of many is a prediction. A state's shares are as the DFT code divides it among the atoms, and another division would give other shares.", "zero_of_the_shifts": "The blank only adds HfO₂ to HfO₂, which should shift nothing, yet its vacuum step lies 0.26 ± 0.05 V from that of the stack with no layer, for an unknown cause. So the zero of these shifts is unsure by about that much, and those from the blank were mostly more negative than the measured ones.", "threshold_shift_of_all_cells_V": {"mean": 0.183, "standard_error": 0.08, "cells": 128, "mean_from_the_stack_with_no_layer": 0.448}, "r2SCAN": {"vacuum_step_hafnia_less_silica_eV": -0.62, "slab_gap_eV": 4.275, "highest_filled_state_shares": {"O": 0.94, "Si": 0.0, "Hf": 0.05, "Al": 0.01}, "lowest_empty_state_shares": {"O": 0.42, "Si": 0.01, "Hf": 0.58, "Al": 0.0}, "threshold_shift_V": -0.988, "largest_force_left_eV_per_angstrom": 0.152, "dopants": {"Al": {"effective_coordination_number": 4.18, "oxygen_bond_angstrom": 1.792, "share_of_its_oxygens_on_Si": 0.37, "share_of_its_oxygens_on_Hf": 0.59}}, "Si_O_Si_bridges": 40, "oxygens_on_one_Si": 15, "O_O_bonds": 0}, "structure_from_the_learned_potentials": {"cell_angstrom": [10.5, 10.5, 28.0], "elements": "O O O Si O Si O Si O O O Si Si O Si O Si O O Si O O O Si Si O O O Si Si O Si O Si O Si O Si O Si O O Si O Si O O O O Si O O O O O O O O O O Si O Si O Si O O O O O Si O Hf Hf O Hf O O O O O O Hf O Hf Hf O Hf O Hf O O O O O Hf Hf Hf O O Hf O Hf O O O O Hf Hf O O O Hf O O O Hf O O Hf O O O Hf O O O O O O Hf O Hf O O O Hf O O Hf O O Hf O O Al O O Al Al O Al Al O O O Al Al O O O O Al O", "tags": "11101001101000111110100100000011100101010110010010110101001111001000111022211212212212111122111211121212112121212212112221222121211121221212122111111111111111111111", "positions_angstrom": [[2.444, 5.719, 9.609], [2.773, 10.193, 11.759], [3.823, 2.076, 11.552], [3.048, 6.274, 8.244], [6.129, 8.455, 9.812], [3.704, 4.766, 5.779], [3.866, 1.414, 7.29], [4.026, 0.512, 11.146], [0.739, 4.505, 15.262], [5.513, 8.206, 5.165], [3.298, 5.83, 14.712], [8.765, 9.824, 6.097], [5.03, 0.634, 8.106], [2.208, 0.648, 5.341], [0.652, 0.515, 18.149], [7.588, 10.366, 10.697], [5.654, 7.233, 8.854], [5.873, 5.866, 9.782], [8.981, 1.758, 9.521], [8.962, 6.721, 6.288], [0.571, 5.848, 11.566], [8.94, 5.704, 7.568], [10.147, 10.12, 5.253], [2.122, 5.936, 11.171], [7.987, 1.631, 8.084], [7.657, 6.452, 5.318], [0.04, 3.918, 8.725], [5.44, 9.821, 7.215], [5.764, 9.775, 5.608], [8.961, 4.293, 8.365], [5.31, 10.282, 11.78], [6.463, 9.302, 11.195], [1.049, 1.276, 8.908], [3.611, 1.467, 5.689], [2.461, 5.691, 5.176], [4.706, 5.155, 14.339], [8.666, 0.412, 7.287], [1.884, 8.859, 11.431], [1.766, 6.825, 7.423], [0.84, 10.131, 8.916], [6.324, 6.992, 7.362], [8.014, 4.352, 9.627], [3.217, 3.271, 12.464], [6.371, 1.542, 8.157], [6.106, 6.777, 5.756], [9.68, 1.004, 11.952], [8.414, 3.063, 7.435], [5.112, 5.533, 5.353], [1.723, 9.119, 9.802], [1.471, 6.856, 5.814], [4.338, 0.4, 9.54], [9.892, 9.909, 9.642], [4.819, 0.511, 5.013], [2.981, 4.732, 11.841], [8.879, 8.308, 6.693], [5.814, 6.099, 13.668], [3.632, 4.993, 7.4], [3.628, 3.132, 5.367], [0.595, 8.794, 12.37], [1.856, 2.791, 13.257], [9.074, 0.403, 10.628], [6.912, 8.41, 12.413], [1.202, 9.896, 5.759], [1.726, 8.403, 5.28], [6.951, 4.994, 10.651], [1.096, 9.805, 7.364], [4.09, 7.516, 8.443], [7.354, 10.024, 5.28], [7.75, 4.029, 17.259], [0.784, 2.807, 10.99], [0.27, 2.531, 9.55], [10.402, 6.494, 5.547], [4.147, 9.435, 22.553], [9.404, 9.43, 22.565], [5.294, 0.682, 22.987], [2.912, 9.306, 18.901], [9.516, 4.177, 19.092], [0.367, 2.43, 21.169], [1.73, 6.438, 17.121], [5.619, 5.934, 21.168], [5.29, 4.185, 22.983], [7.148, 2.018, 13.94], [4.143, 5.932, 22.553], [8.15, 2.431, 20.982], [8.508, 0.871, 15.104], [1.485, 0.682, 21.451], [5.192, 2.335, 17.389], [9.232, 4.152, 15.837], [9.696, 0.673, 18.833], [8.346, 5.783, 18.731], [0.37, 9.432, 21.17], [8.145, 5.934, 20.982], [1.8, 0.767, 19.328], [1.182, 1.652, 17.126], [1.722, 4.138, 19.274], [1.479, 7.681, 21.447], [5.763, 4.345, 17.649], [5.317, 2.212, 15.231], [6.998, 7.681, 19.44], [2.853, 0.687, 22.926], [1.741, 2.59, 15.368], [0.047, 7.677, 22.981], [2.657, 5.932, 18.827], [5.289, 7.683, 22.984], [1.218, 9.536, 17.656], [7.064, 0.811, 19.064], [8.108, 0.683, 22.944], [8.205, 9.383, 18.756], [4.144, 2.432, 22.555], [2.767, 3.576, 16.766], [2.892, 5.929, 20.964], [9.378, 5.999, 16.86], [1.481, 4.18, 21.448], [2.898, 9.443, 20.966], [4.151, 4.489, 18.813], [5.625, 9.435, 21.174], [8.443, 2.594, 18.731], [6.887, 4.103, 19.396], [2.85, 4.184, 22.922], [9.401, 2.428, 22.565], [0.364, 5.929, 21.165], [9.004, 2.124, 16.692], [8.104, 7.683, 22.939], [6.735, 4.183, 21.464], [0.046, 4.179, 22.983], [9.072, 6.915, 13.438], [2.897, 2.43, 20.965], [6.54, 3.862, 11.711], [2.85, 7.684, 22.916], [9.162, 9.312, 16.991], [10.464, 7.773, 17.129], [10.172, 2.132, 14.439], [9.399, 5.928, 22.564], [6.429, 9.275, 17.655], [8.103, 4.182, 22.938], [8.153, 9.44, 20.983], [2.928, 2.723, 18.513], [0.051, 0.68, 22.986], [1.692, 7.641, 19.401], [6.739, 0.684, 21.468], [4.09, 7.648, 18.481], [5.624, 2.433, 21.175], [6.734, 7.684, 21.465], [4.412, 3.654, 13.566], [9.421, 7.589, 18.878], [5.836, 0.519, 17.71], [3.499, 1.57, 15.073], [5.37, 4.302, 15.616], [10.147, 8.349, 13.782], [0.063, 2.451, 12.607], [2.676, 7.427, 11.569], [9.538, 5.583, 12.27], [7.65, 3.47, 13.048], [6.414, 6.234, 17.509], [9.324, 3.801, 12.426], [7.888, 6.002, 11.555], [1.688, 6.033, 15.393], [5.805, 7.727, 18.151], [8.0, 4.54, 14.428], [9.207, 9.733, 14.346], [4.185, 0.152, 18.28], [6.548, 0.764, 16.016], [7.278, 6.875, 13.053], [0.638, 7.518, 15.079]]}, "structure_after_r2SCAN": {"cell_angstrom": [10.5, 10.5, 28.0], "elements": "O O O Si O Si O Si O O O Si Si O Si O Si O O Si O O O Si Si O O O Si Si O Si O Si O Si O Si O Si O O Si O Si O O O O Si O O O O O O O O O O Si O Si O Si O O O O O Si O Hf Hf O Hf O O O O O O Hf O Hf Hf O Hf O Hf O O O O O Hf Hf Hf O O Hf O Hf O O O O Hf Hf O O O Hf O O O Hf O O Hf O O O Hf O O O O O O Hf O Hf O O O Hf O O Hf O O Hf O O Al O O Al Al O Al Al O O O Al Al O O O O Al O", "tags": "11101001101000111110100100000011100101010110010010110101001111001000111022211212212212111122111211121212112121212212112221222121211121221212122111111111111111111111", "positions_angstrom": [[2.459, 5.705, 9.602], [2.891, 10.212, 11.782], [3.913, 2.124, 11.48], [3.048, 6.274, 8.244], [6.14, 8.498, 9.786], [3.704, 4.766, 5.779], [3.866, 1.414, 7.29], [4.109, 0.55, 11.142], [1.053, 4.433, 15.262], [5.513, 8.206, 5.165], [3.484, 5.86, 14.637], [8.765, 9.824, 6.097], [5.03, 0.634, 8.106], [2.208, 0.648, 5.341], [0.918, 0.482, 17.944], [7.66, 10.375, 10.614], [5.659, 7.256, 8.854], [5.901, 5.912, 9.795], [9.031, 1.763, 9.498], [8.962, 6.721, 6.288], [0.679, 5.91, 11.588], [8.94, 5.704, 7.568], [10.147, 10.12, 5.253], [2.217, 5.967, 11.169], [7.987, 1.631, 8.084], [7.657, 6.452, 5.318], [0.04, 3.918, 8.725], [5.44, 9.821, 7.215], [5.764, 9.775, 5.608], [8.961, 4.293, 8.365], [5.425, 10.37, 11.757], [6.526, 9.346, 11.154], [1.097, 1.298, 8.86], [3.611, 1.467, 5.689], [2.461, 5.691, 5.176], [4.865, 5.157, 14.261], [8.666, 0.412, 7.287], [2.011, 8.886, 11.417], [1.766, 6.825, 7.423], [0.913, 10.154, 8.917], [6.324, 6.992, 7.362], [8.003, 4.352, 9.611], [3.308, 3.288, 12.43], [6.371, 1.542, 8.157], [6.106, 6.777, 5.756], [9.727, 1.061, 11.936], [8.414, 3.063, 7.435], [5.112, 5.533, 5.353], [1.838, 9.175, 9.793], [1.471, 6.856, 5.814], [4.354, 0.385, 9.533], [9.986, 9.926, 9.67], [4.819, 0.511, 5.013], [3.068, 4.756, 11.828], [8.879, 8.308, 6.693], [5.972, 6.111, 13.604], [3.632, 4.993, 7.4], [3.628, 3.132, 5.367], [0.725, 8.813, 12.348], [1.956, 2.756, 13.195], [9.141, 0.427, 10.619], [6.984, 8.468, 12.375], [1.202, 9.896, 5.759], [1.726, 8.403, 5.28], [7.0, 5.056, 10.652], [1.096, 9.805, 7.364], [4.09, 7.516, 8.443], [7.354, 10.024, 5.28], [8.122, 4.116, 17.205], [0.875, 2.812, 10.941], [0.309, 2.535, 9.521], [10.402, 6.494, 5.547], [4.518, 9.483, 22.455], [9.774, 9.478, 22.467], [5.664, 0.73, 22.889], [3.265, 9.352, 18.799], [9.88, 4.179, 19.037], [0.738, 2.478, 21.07], [2.071, 6.424, 17.041], [5.99, 5.982, 21.07], [5.66, 4.232, 22.884], [7.262, 2.092, 13.88], [4.514, 5.979, 22.454], [8.52, 2.478, 20.884], [8.676, 0.915, 15.016], [1.855, 0.73, 21.352], [5.549, 2.42, 17.357], [9.523, 4.104, 15.727], [10.005, 0.653, 18.742], [8.733, 5.788, 18.662], [0.741, 9.479, 21.072], [8.515, 5.981, 20.883], [2.076, 0.951, 19.064], [1.042, 1.206, 16.527], [2.18, 4.172, 19.241], [1.85, 7.728, 21.348], [6.164, 4.46, 17.493], [5.51, 2.208, 15.16], [7.34, 7.699, 19.331], [3.224, 0.734, 22.828], [1.963, 2.44, 15.315], [0.417, 7.724, 22.882], [3.007, 5.933, 18.755], [5.66, 7.73, 22.886], [1.567, 9.48, 17.64], [7.388, 0.881, 19.029], [8.478, 0.73, 22.846], [8.559, 9.417, 18.67], [4.515, 2.479, 22.457], [2.92, 3.13, 16.889], [3.263, 5.976, 20.865], [9.759, 5.977, 16.817], [1.851, 4.228, 21.35], [3.269, 9.49, 20.867], [4.558, 4.593, 18.648], [5.995, 9.483, 21.075], [8.764, 2.62, 18.674], [7.23, 4.167, 19.299], [3.22, 4.231, 22.823], [9.772, 2.475, 22.467], [0.735, 5.977, 21.067], [9.101, 2.11, 16.625], [8.475, 7.73, 22.84], [7.106, 4.23, 21.366], [0.417, 4.227, 22.884], [9.18, 6.985, 13.383], [3.268, 2.477, 20.866], [6.614, 3.951, 11.741], [3.221, 7.732, 22.818], [9.495, 9.258, 16.932], [10.812, 7.737, 17.123], [10.173, 2.305, 14.336], [9.769, 5.976, 22.466], [6.738, 9.373, 17.628], [8.474, 4.229, 22.84], [8.524, 9.487, 20.884], [3.573, 2.67, 18.631], [0.421, 0.727, 22.887], [2.071, 7.677, 19.317], [7.11, 0.731, 21.369], [4.442, 7.763, 18.352], [5.994, 2.48, 21.076], [7.105, 7.731, 21.367], [4.511, 3.668, 13.517], [9.783, 7.607, 18.853], [6.157, 0.607, 17.684], [3.739, 1.502, 14.919], [5.533, 4.317, 15.537], [10.308, 8.36, 13.777], [0.138, 2.529, 12.548], [2.813, 7.454, 11.519], [9.622, 5.654, 12.219], [7.785, 3.547, 13.021], [6.755, 6.336, 17.324], [9.41, 3.878, 12.292], [7.983, 6.082, 11.488], [1.892, 6.016, 15.332], [6.158, 7.792, 18.039], [8.239, 4.592, 14.391], [9.393, 9.767, 14.296], [4.504, 0.382, 18.371], [6.719, 0.756, 15.927], [7.399, 6.947, 13.009], [0.841, 7.481, 15.004]]}, "run_times": ["melt and quench of 2 cells with the learned potential PET-MAD, 64 runs (164 atoms): 2,243 to 5,578 s each on 4 vCPUs (AMD EPYC, Intel Xeon).", "r²SCAN relaxation, 128 runs (164 atoms): 92 to 671 s each on 16 vCPUs (AMD EPYC, Intel Xeon).", "HSE06 single point, 4 runs (164 atoms): 344 to 856 s each on 16 vCPUs (AMD EPYC, Intel Xeon)."]}